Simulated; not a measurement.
{"formula": "NaCa2InCl8", "space_group": "P2/m", "property": "orbital make-up of the electronic states", "method": {"name": "r²SCAN+rVV10, with Löwdin's projections of the states", "program": "our DFT code", "known_error": "In our tests on 61 crystals, our DFT code and VASP agreed within 0.05 eV on a centre and 1 point on a share nine times in ten, but another choice of orbitals often changes a share by 10 to 60% of itself, and typically moves a centre by 0.1 eV, or by 0.3 for an early metal's d and 0.7 for a metal's p."}, "notes": ["Our DFT code projects the states on free atoms' orbitals, made orthogonal by Löwdin's method, and our own script averages over energy, so counts and shares are approximate.", "A shell's centre is the mean energy of the middle 80% of its filled states, over all its element's atoms, and its marks are the means around their 10% and 90% points. Its count includes its share of the bonds, so a formally empty shell has one too.", "Energies are from the valence-band top, and states are counted down to −17 eV. A shell may have gaps between its marks, so its centre is a mean and needn't be a level. Weight in a distant band can pull a mark far out, and the centre too.", "The shares of the highest filled and the lowest empty state are means over any states that are degenerate with them. Those within 0.3 eV can differ, since a flatter band nearby can outweigh that state.", "The rest of the states lies in shells that aren't named, such as most elements' outer s, or in no orbital, as between the atoms. Most metals' empty p shells aren't projected on, so their neighbours' counts and shares take in part of that weight.", "The empty d shell of Ca is projected on for the shares, and not for the counts.", "The d shell of Ca is wide enough to take in part of the neighbours' states, so its weight in the filled states can be too high.", "These states are calculated without spin–orbit coupling, which would split In 5p.", "The remaining notes are on the crystal's structure and ground state.", "The gap of a halide in r²SCAN+rVV10 is typically 25 to 35% too narrow, by our tests."], "values": {"filled_shells": {"In 5s": {"electrons_per_atom": 0.8, "centre_eV": -6.11, "lower_mark_eV": -14.1, "upper_mark_eV": -4.6}, "In 5p": {"electrons_per_atom": 1.4, "centre_eV": null, "lower_mark_eV": null, "upper_mark_eV": -2.3}, "Cl 3p": {"electrons_per_atom": 5.6, "centre_eV": -1.18, "lower_mark_eV": -2.7, "upper_mark_eV": -0.3}}, "shares_within_0.3_eV_of_the_valence_band_top_percent": {"Cl 3p": 98, "Ca 3d": 1, "the rest": 1}, "shares_within_0.3_eV_of_the_conduction_band_bottom_percent": {"In 5s": 48, "Cl 3p": 29, "Ca 3d": 9, "the rest": 14}, "shares_of_the_highest_filled_state_percent": {"Cl 3p": 98, "Ca 3d": 1, "the rest": 1}, "shares_of_the_lowest_empty_state_percent": {"In 5s": 48, "Cl 3p": 26, "Ca 3d": 12, "the rest": 14}}, "structure": {"cell": {"a": 6.046, "b": 8.134, "c": 6.36, "beta": 90.18}, "sites": [["Na", "1a", 0, 0, 0], ["Ca", "2l", 0.5, 0.2464, 0.5], ["In", "1b", 0, 0.5, 0], ["Cl", "2m", 0.2644, 0, 0.3384], ["Cl", "2n", 0.2477, 0.5, 0.3335], ["Cl", "4o", 0.2325, 0.2745, 0.8479]], "relaxed_in": "r²SCAN+rVV10", "starting_structure": "a calculated one from the Alexandria database"}, "ground_state": {"method": "r²SCAN+rVV10", "program": "our DFT code", "energy_above_hull_meV_per_atom": 26, "magnetic_order": "none"}, "notes_on_the_results": {"notes": ["Part of In 5p lies far down, among the s bands, which pull its lower mark down to −13.7 eV, and can pull its centre too, which comes out at −7.10 eV, so neither is given as a value."]}, "run_times": {"this_property": ["Our DFT code, r²SCAN+rVV10 single point with density of states, 2 runs (12 atoms, 48 k-points, 567-point k-mesh for the density of states): 12 to 15 s each on 16 vCPUs (AMD EPYC).", "Of these, the runs added for the analysis of the shells (methods run: r²SCAN+rVV10) used 3.2 vCPU-minutes.", "Of these, the runs added for the analysis of the band edges (methods run: r²SCAN+rVV10) used 4.0 vCPU-minutes.", "A calculation may also rest on runs that weren't added for it."]}}